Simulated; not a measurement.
{"formula": "CaMg12Zn5", "space_group": "Immm", "property": "orbital make-up of the electronic states", "method": {"name": "r²SCAN, with Löwdin's projections of the states", "program": "our DFT code", "known_error": "In our tests on 61 crystals, our DFT code and VASP agreed within 0.05 eV on a centre and 1 point on a share nine times in ten, but another choice of orbitals often changes a share by 10 to 60% of itself, and typically moves a centre by 0.1 eV, or by 0.3 for an early metal's d and 0.7 for a metal's p."}, "notes": ["Our DFT code projects the states on free atoms' orbitals, made orthogonal by Löwdin's method, and our own script averages over energy, so counts and shares are approximate.", "A shell's centre is the mean energy of the middle 80% of its filled states, over all its element's atoms, and its marks are the means around their 10% and 90% points. Its count includes its share of the bonds, so a formally empty shell has one too.", "In our tests against measurement (in arXiv:1505.05245 and arXiv:2007.11150), r²SCAN put the d states of Zn and Cd 1.6 to 3.2 eV too high.", "Energies are from the Fermi level, and states are counted down to −17 eV. A shell may have gaps between its marks, so its centre is a mean and needn't be a level. Weight in a distant band can pull a mark far out, and the centre too.", "Densities of states are of both spins, and are converged to about 5%, except beside narrow peaks and in dips. Those at the Fermi level are averaged over about 0.1 eV, so beside a steep edge they take in its tail.", "The empty d shell of Ca is projected on for the shares, and not for the counts.", "The d shell of Ca is wide enough to take in part of the neighbours' states, so its weight at the Fermi level can be too high."], "caution": "Some of these results are doubtful; see the notes after them.", "structure": {"cell": {"a": 8.086, "b": 9.025, "c": 10.491}, "sites": [["Ca", "2a", 0, 0, 0], ["Mg", "8l", 0, 0.3026, 0.1812], ["Mg", "8m", 0.1924, 0, 0.2641], ["Mg", "8n", 0.3174, 0.2307, 0], ["Zn", "2c", 0.5, 0.5, 0], ["Zn", "4f", 0.1607, 0.5, 0], ["Zn", "4j", 0.5, 0, 0.1183]], "relaxed_in": "r²SCAN", "starting_structure": "a calculated one from the Alexandria database"}, "values": {"filled_shells": {"Zn 3d": {"electrons_per_atom": 10.0, "centre_eV": -7.6, "lower_mark_eV": -7.9, "upper_mark_eV": -7.4}}, "states_at_the_fermi_level_per_eV_per_atom": 0.39, "mean_states_per_eV_per_atom_in_ranges_from_the_fermi_level": {"−1.5 to 0 eV": 0.4, "−0.3 to 0 eV": 0.42, "0 to 0.3 eV": 0.35, "0 to 1.5 eV": 0.36}, "shares_at_the_fermi_level_percent": {"Ca 3d": 15, "the rest": 85}, "states_at_the_fermi_level_per_eV_per_atom_of_its_element": {"Ca 3d": 1.06, "Zn 3d": 0.005}}, "ground_state": {"method": "r²SCAN", "program": "our DFT code", "energy_above_hull_meV_per_atom": 78, "magnetic_order": "none"}, "notes_on_the_results": {"notes": ["Within 1.5 eV of the Fermi level the density of states, per eV and atom and averaged over about 0.1 eV, is highest (0.43) at −0.15 eV. Within 1.5 eV of the Fermi level it is lowest (0.32) at +0.35 eV.", "The rest of the states lies in shells that aren't named, such as most elements' outer s, or in no orbital, as between the atoms. At the Fermi level it is so large that the named shells are a poor description. Most metals' empty p shells aren't projected on, so their neighbours' counts and shares take in part of that weight."]}, "run_times": {"this_property": ["Our DFT code, r²SCAN single point with density of states, 2 runs (18 atoms, 6×6×6 k-mesh, 11×11×11 k-mesh for the density of states): 34 to 71 s each on 16 vCPUs (AMD EPYC).", "Of these, the runs added for the analysis of the shells (methods run: r²SCAN) used 19 vCPU-minutes.", "Of these, the runs added for the analysis of the Fermi level (methods run: r²SCAN) used 9.1 vCPU-minutes.", "A calculation may also rest on runs that weren't added for it."]}}